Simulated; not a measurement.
{"formula": "C5H12ClNO2", "space_group": "P2_1", "property": "Bader charges", "method": {"name": "r²SCAN+rVV10, with Bader's analysis of the density", "program": "our DFT code", "known_error": "In our tests on over 100 crystals, our DFT code's and VASP's mean charges of an element differed by 0.01 e in the median, and by about 0.3 e at most, in perchlorates, where our DFT code's match a calculation with all the electrons."}, "notes": ["Sites are numbered by element in the order of the structure's list, and are given only where an element's atoms differ by 0.05 e or more.", "A Bader charge is not an oxidation state: in a salt it's usually smaller, and in an alloy it also counts how the atoms share the space.", "Our own script averages the atoms' charges, and gives any maximum of the density on a bond between two like atoms of a non-metal or metalloid to those atoms.", "The remaining notes are on the crystal's structure and ground state.", "In a crystal of molecules, the gap in r²SCAN+rVV10 was typically 35 to 45% narrower than by G₀W₀ in our tests."], "values": {"mean_charges_e": {"C": 0.4, "H": 0.2, "O": -1.23, "N": -1.13, "Cl": -0.75}, "charges_of_unlike_sites_e": {"C1": 1.7, "C2": -0.04, "C3": 0.29, "C4": 0.06, "C5": -0.02, "H1": 0.02, "H2": 0.62, "H3": 0.01, "H4": 0.49, "H5": 0.02, "H6": 0.49, "H7": 0.03, "H8": 0.49, "H9": 0.12, "H10": 0.02, "H11": 0.01, "H12": 0.04}, "mean_basin_volumes_Å3": {"C": 7.5, "H": 5.1, "O": 17.7, "N": 12.5, "Cl": 34.2}}, "structure": {"cell": {"a": 5.396, "b": 7.031, "c": 9.708, "beta": 92.97}, "sites": [["C", "2a", 0.0794, 0, 0.3307], ["C", "2a", 0.0912, 0.7466, 0.083], ["C", "2a", 0.2912, 0.8636, 0.3109], ["C", "2a", 0.3291, 0.8158, 0.1586], ["C", "2a", 0.4425, 0.9828, 0.084], ["H", "2a", -0.0167, 0.1176, 0.8719], ["H", "2a", 0.0152, 0.7586, 0.6971], ["H", "2a", 0.0534, 0.3556, 0.9171], ["H", "2a", 0.0649, 0.6327, 0.3663], ["H", "2a", 0.1269, 0.7166, -0.0244], ["H", "2a", 0.2469, 0.7218, 0.4942], ["H", "2a", 0.3088, 0.0973, 0.0654], ["H", "2a", 0.3742, 0.5871, 0.3742], ["H", "2a", 0.4628, 0.9245, 0.356], ["H", "2a", 0.5033, 0.9346, -0.0158], ["H", "2a", 0.3991, 0.5415, 0.8558], ["H", "2a", 0.4657, 0.7004, 0.1626], ["O", "2a", 0.1318, 0.1739, 0.2908], ["O", "2a", 0.1169, 0.451, 0.624], ["N", "2a", 0.2394, 0.6885, 0.3905], ["Cl", "2a", 0.2803, 0.9441, 0.6648]], "relaxed_in": "r²SCAN+rVV10", "starting_structure": "a measured one from the Crystallography Open Database"}, "ground_state": {"method": "r²SCAN+rVV10", "program": "our DFT code", "energy_above_hull_meV_per_atom": 97, "magnetic_order": "none"}, "notes_on_the_results": {"notes": ["The remaining notes are on the crystal's structure and ground state.", "Its volume ends 8% smaller and its cell's c ends 7% shorter than in the measured structure from which it began. The calculation leaves out thermal and zero-point expansion."]}, "run_times": {"this_property": ["Our DFT code, r²SCAN+rVV10 single point with Bader charges (42 atoms, 112 k-points): 27 s on 16 vCPUs (Intel Xeon)."]}}